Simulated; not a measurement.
{"formula": "RbY(SeO3)Cl2", "space_group": "P-1", "property": "Seebeck coefficient against doping and temperature", "of": {"carriers": "holes"}, "method": {"name": "Boltzmann equation at a constant relaxation time, on r²SCAN's bands with spin–orbit coupling", "program": "The DFT code and BoltzTraP2 26.3.1", "known_error": "In our only tests with gaps over 1 eV in r²SCAN, on three oxides and TiCoSb, whose gaps reach 2.2 eV, it fell short of all 14 measured coefficients, typically by a third. Our checks add no k-points between the lines that a note describes, so a value can occasionally be off by several times what they show, above all where many bands cross near an edge, as in a supercell."}, "notes": ["Each mass is that of one parabolic band with as many holes and the same conductivity or Seebeck coefficient.", "The values without an axis are for grains of all orientations side by side. In so low a symmetry the axes are the conductivity's principal ones, which are found anew at each doping and temperature.", "While one sign of carrier conducts, the coefficient depends on how the relaxation time changes with energy, and not on its length. The second set of values has scattering in proportion to the density of states, which in doped crystals missed measurements by more, nearly always falling short, and sometimes had the wrong sign.", "Doping only moves the Fermi level in the static crystal's bands, which is crude at 10²¹ per cm³. Phonon drag and polarons are left out, and whether the crystal can be so doped or so heated isn't calculated.", "The remaining notes are on the crystal's structure and ground state.", "The gap in r²SCAN is typically 20 to 30% too narrow, by our tests."], "caution": "Some of these results are doubtful; see the notes after them.", "values": {"net_doping_per_cm3": [1e+18, 1e+19, 1e+20, 1e+21], "seebeck_coefficient_microvolt_per_K": {"300 K": [720, 522, 325, 137], "600 K": [794, 596, 398, 203], "900 K": [838, 639, 441, 245]}, "seebeck_coefficient_with_scattering_by_density_of_states_microvolt_per_K": {"300 K": [666, 467, 271, 87], "600 K": [753, 555, 357, 165], "900 K": [804, 606, 408, 213]}, "seebeck_coefficient_by_axis_microvolt_per_K": {"best conducting": {"300 K": [715, 516, 319, 130], "600 K": [787, 588, 390, 196], "900 K": [835, 637, 439, 243]}, "second": {"300 K": [727, 528, 331, 143], "600 K": [790, 592, 393, 194], "900 K": [822, 624, 426, 228]}, "third": {"300 K": [722, 524, 326, 141], "600 K": [818, 619, 422, 231], "900 K": [864, 665, 467, 270]}}, "conductivity_over_relaxation_time_1e18_per_ohm_m_s": {"300 K": [0.0034, 0.034, 0.33, 2.7], "600 K": [0.002, 0.02, 0.2, 1.8], "900 K": [0.0014, 0.014, 0.14, 1.3]}, "conductivity_over_relaxation_time_by_axis_1e18_per_ohm_m_s": {"best conducting": {"300 K": [0.0047, 0.047, 0.46, 3.7], "600 K": [0.0026, 0.026, 0.26, 2.3], "900 K": [0.0018, 0.018, 0.18, 1.7]}, "second": {"300 K": [0.0035, 0.035, 0.34, 2.9], "600 K": [0.0021, 0.021, 0.21, 1.9], "900 K": [0.0014, 0.014, 0.14, 1.3]}, "third": {"300 K": [0.002, 0.02, 0.19, 1.6], "600 K": [0.0013, 0.013, 0.13, 1.2], "900 K": [0.001, 0.01, 0.1, 0.99]}}, "fermi_level_below_the_valence_band_top_eV": {"300 K": [-0.16, -0.1, -0.04, 0.03], "600 K": [-0.38, -0.26, -0.14, -0.02], "900 K": [-0.62, -0.44, -0.27, -0.08]}, "conductivity_mass_in_electron_masses": {"300 K": [8.3, 8.4, 8.5, 10], "600 K": [14, 14, 14, 16], "900 K": [20, 20, 20, 21]}, "seebeck_mass_in_electron_masses": {"300 K": [5.8, 5.8, 5.8, 5.4], "600 K": [5.1, 5.1, 5.1, 4.9], "900 K": [4.8, 4.8, 4.8, 4.7]}, "highest_power_factor_over_relaxation_time_1e10_W_per_m_K2_s": {"300 K": 5.6, "600 K": 7.3, "900 K": 7.9}, "doping_at_that_power_factor_per_cm3": {"300 K": 6e+20, "600 K": 1e+21, "900 K": 1e+21}, "seebeck_coefficient_at_that_power_factor_microvolt_per_K": {"300 K": 182, "600 K": 203, "900 K": 245}, "gap_of_these_bands_eV": 4.92}, "structure": {"cell": {"a": 6.585, "b": 6.991, "c": 8.833, "alpha": 80.98, "beta": 74.71, "gamma": 88.88}, "sites": [["Rb", "2i", 0.2349, 0.2188, 0.3847], ["Y", "2i", 0.1399, 0.7529, 0.9804], ["Se", "2i", 0.3689, 0.2601, 0.9117], ["Cl", "2i", 0.1048, 0.6875, 0.2889], ["Cl", "2i", 0.2438, 0.8293, 0.6654], ["O", "2i", 0.1829, 0.0765, 0.985], ["O", "2i", 0.1858, 0.4301, 0.9708], ["O", "2i", 0.4969, 0.7592, 0.9499]], "relaxed_in": "r²SCAN", "starting_structure": "a calculated one from the Materials Cloud three-dimensional crystals database, as copied in the data set Massive Atomic Diversity"}, "ground_state": {"method": "r²SCAN", "program": "dft", "energy_above_hull_meV_per_atom": 0, "magnetic_order": "none"}, "notes_on_the_results": {"notes": ["The holes are so heavy that they may hop rather than move in bands, which the calculation assumes.", "The bands have a gap of 4.92 eV, against a gap of 4.93 eV without spin–orbit coupling.", "Within 0.3 eV of their top, the valence bands have maxima at the zone-boundary point k = (0, 0.5, 0) (one valley), at a point near k = (0.18, 0.02, −0.02) (2 valleys, 0.09 eV lower), at the zone-boundary point k = (0.5, 0, 0) (one valley, 0.23 eV lower) and at a point near k = (−0.25, 0.13, 0.17) (2 valleys, 0.30 eV lower). Here k is in the reciprocal axes of the conventional cell. Valleys with a barrier of under 15 meV between them count as one. Where two bands cross, the interpolation can make the crossing look like a valley.", "The sums count the calculated bands' states within 1.2 eV of the band edges, with BoltzTraP2's limit on the Fermi function's argument (fd._FD_XMAX) set to 60. For the second set, our script finds the mean squared velocity at each energy in bins of 0.005 meV, on up to eight randomly shifted k-meshes.", "BoltzTraP2 interpolated the bands from 731 k-points that symmetry leaves distinct, and misses further points near the edges by about 2 meV. The crystal's lattice planes lie up to 8.4 Å apart, so each k-point near a band edge was put on a line of 16 across the zone, at right angles to those planes. As a check, the sums were repeated with lines of half as many, and with a Fourier series that is smoother from one line to the next, each time with other random shifts. That changes the given tables of Seebeck coefficients and conductivities by 2% or less, with a coefficient's size taken as at least 86 μV/K and at most 500.", "The highest power factor is sought among the dopings of 10¹⁷ to 10²¹ per cm³ that give the coefficient the carriers' own sign, and leave the Fermi level within 0.5 eV of the gap. At 600 and 900 K it is still rising at one of those limits."]}, "run_times": {"this_property": ["r²SCAN+SOC single point with band energies, 3 runs (16 atoms, 30 k-points): from 30 s (bands at 61 k-points) to 93 s (bands at 152 k-points) on 16 vCPUs (Intel Xeon), summing to 3.5 min.", "r²SCAN+SOC single point with band energies, 2 runs (16 atoms, 30 k-points, bands at 206 k-points): 87 s to 2.2 min each on 16 vCPUs (Intel Xeon).", "BoltzTraP2, band interpolation and Boltzmann transport, 3 runs (16 atoms, 19 bands): from 20 s (367 irreducible k-points) to 32 s (731 irreducible k-points) on 4 vCPUs (Intel Xeon), summing to 83 s.", "BoltzTraP2, band interpolation and search for valleys (16 atoms, 19 bands, 325 irreducible k-points): 2 s on 4 vCPUs (AMD EPYC).", "Together these used 2.0 vCPU-hours."]}}